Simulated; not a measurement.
{"formula": "MnRuO4", "space_group": "I4_1md", "property": "Bader charges", "method": {"name": "r²SCAN+U (U = 1.7 eV on Mn), with Bader's analysis of the density", "program": "our DFT code", "known_error": "In our tests on over 100 crystals, our DFT code's and VASP's mean charges of an element differed by 0.01 e in the median, and by about 0.3 e at most, in perchlorates, where our DFT code's match a calculation with all the electrons."}, "notes": ["A Bader charge is not an oxidation state: in a salt it's usually smaller, and in an alloy it also counts how the atoms share the space.", "Our own script averages the atoms' charges, and gives any maximum of the density on a bond between two like atoms of a non-metal or metalloid to those atoms.", "Electrons between the atoms, as in an electride, count as an atom's unless the density has a maximum there.", "The remaining notes are on the crystal's structure and ground state.", "r²SCAN+U can choose the wrong magnetic order, or give one to a crystal that really has none."], "caution": "The crystal's structure or ground state is in some doubt; see the notes after the results.", "values": {"mean_charges_e": {"Mn": 2.01, "Ru": 1.99, "O": -1.0}, "mean_basin_volumes_Å3": {"Mn": 6.9, "Ru": 10.3, "O": 10.8}}, "structure": {"cell": {"a": 6.367, "c": 5.952}, "sites": [["Mn", "4a", 0, 0, 0], ["Ru", "4a", 0, 0, 0.499], ["O", "8b", 0, 0.1946, 0.2414], ["O", "8b", 0, 0.196, 0.7529]], "relaxed_in": "r²SCAN+U (U = 1.7 eV on Mn)", "starting_structure": "a calculated one from the Alexandria database"}, "ground_state": {"method": "r²SCAN+U", "program": "our DFT code", "energy_above_hull_meV_per_atom": 8, "magnetic_order": "ferrimagnetic", "kind_of_order_is_decided_in_this_method": false}, "notes_on_the_results": {"notes": ["The remaining notes are on the crystal's structure and ground state.", "The magnetic order is undecided, since a last start reached a state below the one that is given, and no other orders were tried there.", "Relaxed from the opposed order's symmetrised structure and larger moments, the crystal reaches a state with opposed spins that lies 3.8 meV per Mn or Ru atom below the state that is given. That shifts atoms by up to 0.04 Å, and the gain includes any tilts or other moves that come with it.", "In its magnetic order, a distortion shifts atoms by up to 0.01 Å, which is averaged out in the structure that is given.", "The crystal comes out as a metal with its U, which suits insulators: a U favours moments, and an order of charges or orbitals that would open a gap can be missed.", "The ground state leaves out spin–orbit coupling, which is strong on Ru, and can change or remove the moments, and with them the order and any gap."]}, "run_times": {"this_property": ["Our DFT code, r²SCAN+U single point with Bader charges (12 atoms, 9×9×9 k-mesh, spin-polarised): 52 s on 16 vCPUs (AMD EPYC)."]}}